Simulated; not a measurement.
{"formula": "KBO2", "space_group": "R-3c", "property": "Seebeck coefficient against doping and temperature", "of": {"carriers": "electrons"}, "method": {"name": "Boltzmann equation at a constant relaxation time, on HSE06's bands with spin–orbit coupling, as our own script fitted them to its levels and r²SCAN's", "program": "The DFT code and BoltzTraP2 26.3.1", "known_error": "In our only tests with gaps over 1 eV in r²SCAN, on three oxides and TiCoSb, whose gaps reach 2.2 eV, it fell short of all 14 measured coefficients, typically by a third."}, "notes": ["BoltzTraP2 interpolated the bands from 55 k-points that symmetry leaves distinct, and misses further points near the edges by about 1 meV.", "Each mass is that of one parabolic band with as many electrons and the same conductivity or Seebeck coefficient.", "The values without an axis are for grains of all orientations side by side.", "While one sign of carrier conducts, the coefficient depends on how the relaxation time changes with energy, and not on its length. The second set of values has scattering in proportion to the density of states, which in doped crystals missed measurements by more, nearly always falling short, and sometimes had the wrong sign.", "The highest power factor is sought among the dopings of 10¹⁷ to 10²¹ per cm³ that give the coefficient the carriers' own sign, and leave the Fermi level within 0.5 eV of the gap.", "Doping only moves the Fermi level in the static crystal's bands, which is crude at 10²¹ per cm³. Phonon drag and polarons are left out, and whether the crystal can be so doped or so heated isn't calculated.", "The remaining notes are on the crystal's structure and ground state.", "The gap in r²SCAN is typically 20 to 30% too narrow, by our tests."], "caution": "Some of these results are doubtful; see the notes after them.", "values": {"net_doping_per_cm3": [1e+18, 1e+19, 1e+20, 1e+21], "seebeck_coefficient_microvolt_per_K": {"300 K": [-424, -231, -79, null], "600 K": [-514, -318, -139, null], "900 K": [-567, -370, -183, null]}, "seebeck_coefficient_with_scattering_by_density_of_states_microvolt_per_K": {"300 K": [-374, -187, -52, null], "600 K": [-465, -270, -100, null], "900 K": [-516, -320, -137, null]}, "seebeck_coefficient_by_axis_microvolt_per_K": {"a": {"300 K": [-423, -230, -78, null], "600 K": [-512, -316, -137, null], "900 K": [-563, -366, -178, null]}, "c": {"300 K": [-424, -232, -80, null], "600 K": [-516, -320, -142, null], "900 K": [-571, -374, -188, null]}}, "conductivity_over_relaxation_time_1e18_per_ohm_m_s": {"300 K": [0.05, 0.5, 4.8, null], "600 K": [0.048, 0.48, 4.7, null], "900 K": [0.047, 0.47, 4.6, null]}, "conductivity_over_relaxation_time_by_axis_1e18_per_ohm_m_s": {"a": {"300 K": [0.04, 0.39, 3.8, null], "600 K": [0.038, 0.38, 3.7, null], "900 K": [0.037, 0.37, 3.5, null]}, "c": {"300 K": [0.07, 0.7, 6.9, null], "600 K": [0.069, 0.69, 6.8, null], "900 K": [0.068, 0.68, 6.7, null]}}, "fermi_level_above_the_conduction_band_bottom_eV": {"300 K": [-0.06, 0.0, 0.13, null], "600 K": [-0.18, -0.06, 0.11, null], "900 K": [-0.32, -0.13, 0.08, null]}, "conductivity_mass_in_electron_masses": {"300 K": [0.57, 0.57, 0.59, null], "600 K": [0.58, 0.58, 0.6, null], "900 K": [0.6, 0.6, 0.61, null]}, "seebeck_mass_in_electron_masses": {"300 K": [0.58, 0.58, 0.59, null], "600 K": [0.59, 0.59, 0.59, null], "900 K": [0.59, 0.59, 0.59, null]}, "highest_power_factor_over_relaxation_time_1e10_W_per_m_K2_s": {"300 K": 3.3, "600 K": 9.1, "900 K": 16}, "doping_at_that_power_factor_per_cm3": {"300 K": 4e+19, "600 K": 1e+20, "900 K": 2e+20}, "seebeck_coefficient_at_that_power_factor_microvolt_per_K": {"300 K": -130, "600 K": -134, "900 K": -138}, "gap_of_these_bands_eV": 5.98}, "structure": {"cell": {"a": 12.755, "c": 7.241}, "sites": [["K", "18e", 0.4391, 0, 0.25], ["B", "18e", 0.1132, 0, 0.25], ["O", "18e", 0.2163, 0, 0.25], ["O", "18e", 0.8917, 0, 0.25]], "relaxed_in": "r²SCAN", "starting_structure": "a measured one from the Crystallography Open Database"}, "ground_state": {"method": "r²SCAN", "program": "dft", "energy_above_hull_meV_per_atom": 0, "magnetic_order": "none"}, "notes_on_the_results": {"notes": ["The bands are r²SCAN's, corrected by a fit to HSE06's own levels at 36 k-points. Near the edges the fit misses a point that is left out of it by about 4 meV, on average.", "The bands have a gap of 5.98 eV, against a gap of 4.80 eV in r²SCAN with spin–orbit coupling.", "Within 0.3 eV of their bottom, the conduction bands have minima at Γ (one valley).", "A null Seebeck coefficient at one doping is where the Fermi level would lie over 0.5 eV beyond the gap, which wasn't calculated."]}, "run_times": {"this_property": ["r²SCAN+SOC single point with band energies, 4 runs (24 atoms, 28 k-points): from 14 s (bands at 6 k-points) to 31 s (bands at 46 k-points) on 16 vCPUs (AMD EPYC), summing to 80 s.", "Gaussian-process model of a hybrid's correction to the bands, 3 runs: 1 to 2 s each on 4 vCPUs (Intel Xeon), summing to 4 s.", "HSE06+SOC single point with band energies, 4 runs (24 atoms, 3×3×3 k-mesh, light settings): from 76 s (bands at 6 k-points) to 1.9 min (bands at 9 k-points) on 32 vCPUs (AMD EPYC), summing to 6.4 min.", "BoltzTraP2, band interpolation and Boltzmann transport (24 atoms, 13 bands, 55 irreducible k-points): 4 s on 4 vCPUs (Intel Xeon).", "BoltzTraP2, band interpolation and search for valleys (24 atoms, 13 bands, 55 irreducible k-points): 2 s on 4 vCPUs (Intel Xeon).", "Together these used 3.8 vCPU-hours."]}}